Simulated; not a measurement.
{"property": "capture of carriers at a defect's level", "host": "4H-SiC", "formula": "SiC", "space_group": "P6_3mc", "defect": "Be on a site of Si next to an interstitial F", "symbol": "Be_Si–F_i", "level": "(-2/-3)", "lies_on": "the hexagonal site of Si", "method": "Every value is calculated by DFT, and not measured, in our plane-wave PAW DFT code. Each is under its method's name: the screened hybrid HSE06; DD-r²SCAN, which is r²SCAN with a share of 1/ε∞ = 0.151 of unscreened exact exchange; the middle-range hybrid HISS; or plain r²SCAN, whose gap is too narrow. The cell has 160 sites, on r²SCAN's lattice, with a shifted 2×2×2 k-mesh and smooth cutoffs centred on 510 eV (HSE06 and HISS) and 570 eV (DD-r²SCAN and r²SCAN). Each charge's start came from a search of many sites, shapes and spins in r²SCAN and HSE06, on an earlier build. HSE06 relaxed those starts. To find two states that a downhill path joins, one charge's structure is then given the other charge and relaxed. Each method relaxed both states at those spins, and followed each along the line through the minima, with closed shells kept unpolarised. Lower electronic states were searched for at both minima's structures, and not at the other points. The points take a looser SCF tolerance than the default, which moved a test's energy by under 0.2 meV. Where the carrier leaves its orbital on the defect, the difference of the two curves is extended as a straight line. Levels have Kumagai and Oba's correction (Phys. Rev. B 89, 195205), and count from that method's own band edges. The ions beyond the cell are added, as a second vibration that a point charge displaces, to the relaxation energies, Huang–Rhys factors, light, barriers and cross-sections. Cross-sections follow Alkauskas, Yan and Van de Walle (Phys. Rev. B 90, 075202), on each method's anharmonic curves. All take HSE06's electron–phonon coupling with the bands within 26 meV of the edge, uncorrected for the cell's charge, and a point charge's Sommerfeld factor at HSE06's harmonic mean mass. That analysis is by our own code. There is no spin–orbit coupling, dispersion term, vibrational entropy or narrowing of the gap by vibrations.", "lab_check": {"result": "This kind missed most of the marks that were set before it was compared with measurements. Only its levels passed. The figures are HSE06's, mostly for Si, Ge and GaN, and no gate oxide or silicon nitride was checked.", "levels": "Passed in HSE06 and DD-r²SCAN, and missed in the other two. 55 of 57 were found, and missed by 0.13 eV on average (10% of the gap), and by up to 0.67. DD-r²SCAN's missed by 0.13, HISS's by 0.18 and r²SCAN's by 0.28. Differences within a host missed by 0.14 eV, which is 90% of their mean size, though those over 0.2 eV had the right sign in 93% of pairs. The only three in oxides (Ga₂O₃ and ZnO) were all about 0.4 eV too shallow (34 to 71% of their depth). HSE06's gaps of GaN and AlN are 8% too narrow, and the other hybrids' 5 to 16% too wide. Oxides' gaps may be further off.", "relaxation_energies": "Missed. 20 were too large by 0.17 eV on average (53% of the measured mean), as an offset and not a factor, and the other hybrids' were larger still. In GaN about 0.07 eV of that comes from how the measured ones are defined. Changes within a host were good to 28%, and those over 0.1 eV had the right sign in 96% of pairs. Ten phonon energies were 37% too low, largely as they leave out the ions beyond the cell.", "light": "Missed. All 16 energies were too low, by 0.45 eV on average (17%; DD-r²SCAN's missed by 12% and HISS's by 11%) and by up to 1.3 in ZnO, though changes over 0.2 eV within a host all had the right sign. Ten widths in GaN were within 11% on average, but their order was unreliable.", "cross_sections": "Missed badly. 30 of 44 got a value. The 16 that release under three times their relaxation energy were off by a median factor of 10, and by up to 10⁵. The other 14 were off by a median factor of about 6,000, and by up to 10¹⁰ or more, nearly all too low, as were all 7 at attractive centres.", "barriers": "Missed. The cross-sections' own had a value for only 11, which missed by 0.02 eV on average, or as much as their size. Of the 16 classical barriers on the curves, 8 were under 0.1 eV, and the rest were 0.12 to 2.3 eV. So a high barrier or a small cross-section here doesn't show that the real capture is slow."}, "known_error": "A random sample, of 69 levels of 25 defects, was repeated in HSE06 in a cell about twice as large, at one k-point. In gaps over 2 eV the levels moved by 0.3% of the gap on average, the relaxation energies by 1.5% of their mean and the barriers by 5% of theirs. In narrower gaps those were 1.3%, 7% and 27%, the last mostly in a few cases. Cross-sections typically moved under twofold, but at worst by over 10⁵ (in Ge). By the later, fuller set of those repeats, about one in nine distances between the minima, and one in seven Huang–Rhys factors, moved by 10% or more. Searching 26 crossings in all coordinates changed their barriers by about 20% of their mean, and lowered 5 by over 0.1 eV. In a small cell, VASP's HSE06 repeated 172 sums of the two relaxation energies to 0.3% of their mean in the wider gaps, and to 0.5% in the narrower. In one more it ended in another electronic state, and was 55% higher. A barrier that rests on an extended curve is rough. Searching 61 defects again, with three times the random moves, found a lower state at 7 of their 183 stable charges (4%).", "definitions": "Q is the mass-weighted distance along the straight line from the higher charge's minimum (x = 0) to the lower's (x = 1). A charge's relaxation energy is its energy at the other's structure above its own minimum. Its phonon energy is from the cell's curvature along Q about that minimum, and its Huang–Rhys factor counts the phonons in its relaxation. A barrier on the curves is the least classical energy at which the two states meet, with the carrier at its band's edge. Tunnelling or a crossing off the line can make a real activation energy far lower, and a repulsive centre's field adds to it. Marcus's is (released − λ)²/4λ, for the mean relaxation energy λ, where the two are within twofold. A capture is inverted if it releases more than the final charge's relaxation energy. Light's energies are vertical ones, between the level and that band's edge. They're given where they lie in the gap and both charges keep the carrier on the defect, and don't show that it glows. A width is at half height, for a Gaussian. It takes one vibration along the line for all those in the cell, and so is narrower than they would give wherever soft and stiff ones both take part. A cross-section is for direct capture by many phonons alone, into one final structure, and is the coefficient over √(3kT/m), with the density-of-states mass. It leaves out capture through excited or hydrogen-like states, other vibrations, Auger capture and light, so a real one can be far larger. The carrier is taken to be in its band, though many oxides trap holes by themselves. A host's atom between the sites, with an empty site beside it, has sometimes just swung aside by about 1 Å, with its bonds whole. A small v is a vacancy.", "notes_with_values_in_HSE06_unless_they_name_another_method": ["Some of these results are doubtful; see the notes after them."], "band_gap_eV": {"HSE06": 3.14, "DD-r²SCAN": 3.5, "HISS": 3.68, "r²SCAN": 2.61}, "level_above_valence_band_eV": {"HSE06": 2.56, "DD-r²SCAN": 2.77, "HISS": 3.0, "r²SCAN": 2.22}, "distance_between_the_minima_u½Å": {"HSE06": 3.32, "DD-r²SCAN": 3.26, "HISS": 3.27, "r²SCAN": 3.25}, "longest_move_of_an_atom_Å": {"HSE06": 0.53, "DD-r²SCAN": 0.52, "HISS": 0.52, "r²SCAN": 0.52}, "part_of_each_relaxation_energy_from_ions_beyond_the_cell_eV": 0.09, "states": [{"charge": -2, "net_spin_μB": 1, "structure_in_HSE06": "One Be lies 0.39 Å from a 4-fold site of Si, with 1 F at 1.62 Å and 3 C at 1.87 to 1.88 Å. One F lies between the sites, with 1 Be at 1.62 Å, 2 Si at 1.81 to 2.19 Å and 3 C at 2.13 to 2.29 Å. Those two atoms are 1.62 Å apart.", "relaxation_energy_eV": {"HSE06": 1.18, "DD-r²SCAN": 1.24, "HISS": 1.44, "r²SCAN": 1.03}, "phonon_energy_meV": {"HSE06": 33, "DD-r²SCAN": 34, "HISS": 35, "r²SCAN": 33}, "Huang_Rhys_factor": {"HSE06": 34.0, "DD-r²SCAN": 35.0, "HISS": 39.0, "r²SCAN": 30.0}}, {"charge": -3, "net_spin_μB": 0, "structure_in_HSE06": "One Be lies on a 4-fold site of Si, with 1 F at 1.89 Å and 4 C at 1.90 to 2.00 Å. One F lies between the sites, with 2 Si at 1.81 Å, 1 Be at 1.89 Å and 6 C at 2.28 to 2.30 Å. Those two atoms are 1.89 Å apart.", "relaxation_energy_eV": {"HSE06": 1.26, "DD-r²SCAN": 1.28, "HISS": 1.32, "r²SCAN": 1.18}, "phonon_energy_meV": {"HSE06": 45, "DD-r²SCAN": 45, "HISS": 46, "r²SCAN": 45}, "Huang_Rhys_factor": {"HSE06": 27.0, "DD-r²SCAN": 27.0, "HISS": 28.0, "r²SCAN": 25.0}}], "electron_capture": {"reaction": "Be_Si–F_i(-2) + e⁻ → Be_Si–F_i(-3)", "centre": "repulsive", "energy_released_eV": {"HSE06": 0.58, "DD-r²SCAN": 0.73, "HISS": 0.68, "r²SCAN": 0.39}, "barrier_on_the_curves_eV": {"DD-r²SCAN": 0.09}, "Marcus's_barrier_eV": {"HSE06": 0.08, "DD-r²SCAN": 0.06, "HISS": 0.09, "r²SCAN": 0.12}, "absorbed_light_that_frees_the_carrier_eV": {"HSE06": 1.76, "DD-r²SCAN": 1.98, "HISS": 2.12, "r²SCAN": 1.42}, "doubts_on_the_cross_section": "With the coupling at Be_Si–F_i(-3) instead, HSE06 gives 3.2e-21 cm², though that coupling may be another orbital's.", "direct_multiphonon_cross_section_at_300_K_cm²": {"HSE06": 1.7e-19, "DD-r²SCAN": 5.2e-19, "HISS": 2.4e-19, "r²SCAN": 3.2e-20}, "its_range_among_the_hybrids_in_decades": 0.5, "in_HSE06": {"coupling_eV_per_u½Å": 0.19, "coupling_taken_at": "Be_Si–F_i(-2)", "Sommerfeld_factor_at_300_K": 0.00034, "coefficient_at_300_K_cm³_per_s": 3.3e-12, "cross_section_cm²": {"150 K": 9.5e-22, "450 K": 1.7e-18}, "its_activation_energy_near_300_K_eV": 0.17}}, "hole_capture": {"reaction": "Be_Si–F_i(-3) + h⁺ → Be_Si–F_i(-2)", "centre": "attractive", "energy_released_eV": {"HSE06": 2.56, "DD-r²SCAN": 2.77, "HISS": 3.0, "r²SCAN": 2.22}, "barrier_rests_on_an_extended_curve_in": "HSE06, DD-r²SCAN, HISS and r²SCAN", "Marcus's_barrier_eV": {"HSE06": 0.37, "DD-r²SCAN": 0.45, "HISS": 0.48, "r²SCAN": 0.28}, "emitted_light_eV": {"HSE06": 1.38, "DD-r²SCAN": 1.53, "HISS": 1.56, "r²SCAN": 1.19}, "its_width_at_0_K_eV": {"HISS": 0.47}, "doubts_on_the_cross_section": "An attractive centre often captures much faster through its hydrogen-like states.", "direct_multiphonon_cross_section_at_300_K_cm²": {"HSE06": 1.4e-17, "DD-r²SCAN": 1.9e-18, "HISS": 2.4e-19, "r²SCAN": 2.1e-16}, "its_range_among_the_hybrids_in_decades": 1.8, "in_HSE06": {"coupling_eV_per_u½Å": 0.051, "coupling_taken_at": "Be_Si–F_i(-2)", "Sommerfeld_factor_at_300_K": 40.0, "coefficient_at_300_K_cm³_per_s": 1.3e-10, "cross_section_cm²": {"150 K": 9.8e-18, "450 K": 3.4e-17}, "its_activation_energy_near_300_K_eV": 0.04}}, "agreement_between_methods": {"the_level_lies": {"in the gap's upper half": "HSE06, DD-r²SCAN, HISS and r²SCAN"}, "the_lower_barrier_on_the_curves_is": {"the electron's": "HSE06, DD-r²SCAN, HISS and r²SCAN"}, "the_electron's_capture_is": {"not inverted": "HSE06, DD-r²SCAN, HISS and r²SCAN"}, "the_hole's_capture_is": {"inverted": "HSE06, DD-r²SCAN, HISS and r²SCAN"}, "range_of_λ_among_the_hybrids_as_percent_of_its_mean": 12}, "atoms_in_HSE06": {"orbital_that_takes_the_carrier": "By Löwdin's projections at x = 0.4 and one k-point, which can make like atoms differ, it has 62% on C4 (mostly p), and 5% on the half of the atoms that is furthest from the defect.", "bonds_and_near_distances_that_change_most_Å_from_-2_to_-3": ["C4–Be1 2.794 → 1.990", "Si2–F1 2.190 → 1.808", "Be1–F1 1.617 → 1.885", "C3–Be1 1.878 → 1.996", "C2–Be1 1.876 → 1.991", "C7–Si3 1.869 → 1.831"], "columns": "atom | place at x = 0, in Å from the defect's middle | move to x = 1, in Å | moments at x = 0 and 1, in μB | Bader charges likewise", "nearest_atoms": ["F1 | 0.30 0.74 0.07 | -0.27 0.36 0.28 | 0.07 0.00 | -0.95 -0.99", "Be1 | -0.30 -0.74 -0.07 | 0.34 0.07 -0.19 | 0.01 0.00 | 1.68 1.67", "Si1 | 1.58 1.98 -0.26 | -0.06 -0.04 0.01 | 0.03 0.00 | 2.94 2.89", "C1 | 0.03 -2.40 -0.86 | 0.00 -0.07 -0.02 | 0.01 0.00 | -2.88 -2.90", "C2 | -1.69 0.20 -0.92 | 0.07 -0.01 -0.04 | 0.00 0.00 | -2.87 -2.85", "C3 | -0.02 -0.75 1.78 | 0.06 0.02 -0.05 | 0.00 0.00 | -2.86 -2.82", "C4 | 2.04 0.38 -1.10 | -0.35 -0.18 0.15 | 0.55 0.00 | -2.26 -2.85", "Si2 | -1.50 1.94 -0.27 | 0.05 -0.01 0.02 | 0.00 0.00 | 2.85 2.89", "C5 | 0.03 2.93 -0.90 | 0.00 0.05 -0.05 | 0.00 0.00 | -2.83 -2.83", "C6 | 1.61 2.01 1.66 | 0.02 0.02 0.03 | 0.00 0.00 | -2.82 -2.80", "C7 | -1.50 1.98 1.64 | -0.06 0.05 0.05 | 0.00 0.00 | -2.84 -2.80", "Si3 | -3.03 2.87 2.26 | -0.03 0.02 0.03 | 0.00 0.00 | 2.86 2.87", "C8 | 3.15 1.14 -3.45 | -0.03 -0.02 0.04 | 0.04 0.00 | -2.85 -2.87", "C9 | 4.73 0.23 -0.88 | -0.04 -0.01 0.00 | 0.04 0.00 | -2.85 -2.88"]}, "curves_in_HSE06": {"columns": "x | Q in u½Å | the cell's energy in eV above its own minimum, of Be_Si–F_i(-2) | of Be_Si–F_i(-3). Brackets mark a point that the curve leaves out, as one charge's electrons are changing their state there or before it, and a dash one that wasn't obtained.", "points": ["-1.20 | -3.98 | 2.607 | (4.558)", "-0.91 | -3.01 | 1.418 | (3.366)", "-0.62 | -2.06 | 0.625 | 2.475", "-0.33 | -1.09 | 0.163 | 1.778", "0.00 | 0.00 | 0.000 | 1.167", "0.20 | 0.66 | 0.053 | 0.846", "0.40 | 1.33 | 0.203 | 0.550", "0.60 | 1.99 | 0.438 | 0.287", "0.80 | 2.65 | 0.752 | 0.085", "1.00 | 3.32 | (1.095) | 0.000", "1.27 | 4.21 | (1.353) | 0.242", "1.41 | 4.67 | – | 0.645", "1.56 | 5.18 | – | 1.460", "1.70 | 5.64 | – | 2.674"]}, "host_crystal": {"primitive_cell_Å": ["3.0779 0.0000 0.0000", "-1.5390 2.6655 0.0000", "0.0000 0.0000 10.0772"], "supercell_matrix": [[0, 4, 0], [2, -1, -1], [-5, -2, 0]], "nearest_image_Å": 12.3, "means_over_directions_in_r²SCAN": {"optical_permittivity": 6.64, "static_permittivity": 10.0, "mean_longitudinal_optical_phonon_meV": 121}, "masses_of_one_band_and_valley_in_HSE06": {"electron": {"density_of_states": 0.35, "harmonic_mean": 0.34}, "hole": {"density_of_states": 1.6, "harmonic_mean": 0.68}}}, "notes_on_the_results": {"notes_with_values_in_HSE06_unless_they_name_another_method": ["Be_Si–F_i(-2) is never the lowest charge (a negative U), by at least 0.44 eV: -1 and -3 are equal at 2.81 eV from the valence band's edge, though their lowest states and its own aren't all on one kind of site.", "This Be_Si–F_i(-3) lies 0.19 eV above the lowest that was found at that charge, which lies on the quasi-cubic site of Si. The level between the two charges' lowest states, which needs a change of site, is at 2.37 eV from the valence band's edge.", "In the search for starts this pair at -3 lay above its separated parts at every Fermi level, so there it isn't bound, and would last only while they can't move.", "In HSE06, DD-r²SCAN and r²SCAN the carrier changes its orbital on the defect between the minima. The curves keep to one orbital, so barriers beyond that change are less sure."]}, "run_times": ["HSE06 relaxation and search for lower electronic states in our DFT code, 4 runs (161 atoms): 26 to 41 s each on one H100.", "HSE06 in our DFT code: both charges' relaxations, the points of both curves, and the searches for lower electronic states (161 atoms): 210 s on one H100.", "HSE06 relaxation of the perfect supercell, and band edges in the primitive cell, in our DFT code (160 atoms): 17 s on one H200.", "HSE06 electron–phonon couplings with the band edges in our DFT code (161 atoms): 139 s on one H100.", "DD-r²SCAN in our DFT code: both charges' relaxations, the points of both curves, and the searches for lower electronic states (161 atoms): 323 s on one H100.", "DD-r²SCAN relaxation of the perfect supercell, and band edges in the primitive cell, in our DFT code (160 atoms): 17 s on one H200.", "HISS in our DFT code: both charges' relaxations, the points of both curves, and the searches for lower electronic states (161 atoms): 303 s on one H100.", "HISS relaxation of the perfect supercell, and band edges in the primitive cell, in our DFT code (160 atoms): 24 s on one H200.", "r²SCAN in our DFT code: both charges' relaxations, the points of both curves, and the searches for lower electronic states (161 atoms): 1,370 s on 32 vCPUs (AMD EPYC 9755).", "r²SCAN relaxation of the perfect supercell, and band edges in the primitive cell, in our DFT code (160 atoms): 28 s on 32 vCPUs (AMD EPYC)."]}